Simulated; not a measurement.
{"film": "amorphous In–Zn oxide (In:Zn = 2:1)", "defect": "one added H", "series": "Added H atoms in amorphous In–Zn oxide (In:Zn = 2:1), from site to site", "method": "Plane-wave PAW DFT in our DFT code, at the one k-point (¼, ¼, ¼) and at the film's own fixed lattice. r²SCAN found the structures, with the middle of a smooth cutoff at 330 eV in the searches and then at 540 eV. HSE06, DD-PBE0 and HISS are single points at those structures, at 510 eV. DD-PBE0 has 1/ε∞ = 0.246 of exact exchange, by the film's calculated ε∞, and HISS is a double range-separated hybrid. An even number of electrons was relaxed without spin, and then tested for a lower magnetic state in r²SCAN, but in the hybrids only at saddles with a narrow gap. \"HSE06, relaxed\" is no single point, but has each structure converged again in HSE06. At each charge DFT relaxed starting structures about the site, and for a full shell that stayed there a learned potential proposed more. The lowest form at the site was taken, which needn't be the lowest in the cell. Where hops were searched, it then settled, step by step, into any lower minimum that it reaches with its electrons kept, either over less than 0.2 eV or, if that minimum is no hop away, by a way no higher than its lowest hop. Values are for the settled form unless they say otherwise. H was searched throughout one sphere, of radius 3.5 Å about an O, so its forms lie at different places. At +1 it's a hydroxyl. At −1 it was searched as H⁻ on metal, and separately as a hydroxyl beside two electrons that metals trap within 4.2 Å of the H, and a level takes the lower of those in each method unless it says otherwise. That second search mostly began by drawing two metals together as the O between them made way. It had no learned potential, hops or settling, so how fast its form arises is unknown, and charge 0 wasn't started from it. A hop moves an O or H by over 1.5 Å to another site, or changes what an H is bonded to. It keeps any trapped electrons at every minimum and saddle on its way, and in r²SCAN has a barrier back of at least 0.15 eV. Its barrier is r²SCAN's highest saddle over the start, with no zero-point energy or correction for images. Where it has several, those within 0.1 eV of that one were tested too, and some lower ones, as where its prefactor is large. Its rate adds the waiting time over any of them that lengthens the wait by a quarter or more in some method. An untested one may still be the slowest. A rate is along that one way, and counts no time in any minimum but the start. A hop's end may fall further. A single hop may be undone, so these aren't the activation energies of diffusion. Climbing-image nudged elastic bands (NEBs) ran towards the likeliest neighbouring minima. A saddle was sought at each hump, and any that converged was relaxed down both sides, until saddles, or NEBs with no hump, joined the two ends, or a few rounds had run. The lowest hops found are given, with each sort of end in turn. Rates are from harmonic transition-state theory with quantum modes and no thermal expansion, times Skodje and Truhlar's tunnelling factor for a parabolic barrier. A prefactor is one saddle's rate divided by exp(−barrier/kT), so it includes the zero-point energy, which the barrier leaves out. Every method's rate has r²SCAN's prefactor, in which any other mode within 15 cm⁻¹ of zero counts as 15. The modes are the whole cell's, at the lower cutoff. Structures and charges are r²SCAN's. In, Ga and Zn count as bonded to O within 2.65, 2.35 and 2.5 Å, and to H within 2.45, 2.2 and 2.25. A bond to O is broken or made if it passes that by 0.15 Å on both sides. Coordinates are in Å from the O, the vacant site, the H or the middle of two H.", "film's_making": "The film is modelled by 8 cubic, periodic and stoichiometric cells of 168 atoms, with no surface and no hydrogen of their own. A learned potential cooled each from a melt, at 30 K/ps from 1,900 to 700 K, at no pressure. Most compositions were cooled more slowly, but those like this one then tend to crystallise. r²SCAN relaxed the cells to zero pressure, though a cube keeps a shear stress of about 1 GPa, and aged them: it put a vacancy (neutral, and +2) or a proton at each O, or a hydride beside each metal atom, relaxed, undid that and relaxed again, and kept any form that was over 0.04 eV lower with no O–O or metal–metal bond. A wider search can still find lower ones. A sputtered or ALD film isn't made so, and its structure may differ.", "known_errors": "At 34 sites r²SCAN's search was repeated with twice the effort and another seed. Of their 50 lowest barriers, 37 stayed within 0.05 eV. The rest moved by a median of 24%, and three several-fold, mostly as the defect began in another form. At the full cutoff and with opposite finite differences, 12 hops' r²SCAN prefactors moved by 0.08 of a decade (root mean square; 20%), but the harmonic approximation itself wasn't tested. Converged again in cells eight times as large, in r²SCAN at the lower cutoff, 61 barriers moved by 0.10 eV (root mean square; 12% of their mean), and most where the defect rearranges the film widely. Nine more had saddles whose filled level lay over r²SCAN's conduction edge or within 0.3 eV of it, and at least four of those ionised. Even with their electrons kept at the defect, the nine fell by 25% on average (17% in HSE06 at those structures), and two by over 75%. At the same structures, 31 r²SCAN barriers differed in VASP by 0.05 eV (root mean square; 6%). Against the RPA at the same structures, 36 barriers of defects with H were on average 12% lower in r²SCAN, and 7 to 8% in HSE06 and DD-PBE0, while HISS's scattered by 12%. For 24 of bare vacancies, the root mean square difference was 5% in HSE06 and DD-PBE0, 10% in r²SCAN and 14% in HISS. ", "lab_check": "We found no measurement of single hops in a film, or of H⁻'s, so only H⁺'s long-range diffusion was tested. For H⁺ in crystalline In₂O₃, HSE06's diffusivity at 450 °C was 6 times the measured one, within our bar of 30 times, but its activation energy was 44% (0.21 eV) too high, which misses our bar of 25%. In amorphous InGaZnO₄, HSE06's diffusivity (a geometric mean of eight cells) was off from four measured ones by a factor of 12 (from the logarithms' root mean square), within the bar of 30, being about 12 times too low at 100 °C and 19 times too high at 400. Its activation energy was 54% (0.44 eV) over the slope through those four, which misses the bar of 25%, and the other methods' were 46 to 68% over. The search was widened after the first comparison, in which HSE06 had a factor of 14 and 61%. The four are from one study, by way of a later paper's figure, of films rich in H whose ratio we took to be 1:1:1, and don't lie on one line: deuterium's slope up to 200 °C is 0.89 eV, and H's from 300 °C is 1.29. In crystalline ZnO, where we set no bar as measured slopes disagree, HSE06's diffusivity at 300 °C was about 85 times two measured ones, which traps may lower. Models of films' anneals and transistors' drift that were built on like calculations have missed their tests against measurements.", "cell": {"atoms": "In48 Zn24 O96", "side_Å": 13.08, "film's_density_g/cm³": 6.48}, "site": "cell 8, site 73, an O that was chosen at random, apart from its cell's others", "charges": [{"charge": "+1", "start": {"hydrogen_is": "a hydroxyl", "hydrogen": [{"nearest_O_Å": 0.977, "next_O_Å": 1.97, "between_those_O_Å": 2.82, "nearest_O's_metals": "Zn at 2.14 Å (5 O), In at 2.17 Å (6 O), In at 2.27 Å (6 O)", "Bader_charge_e": 0.6}]}, "search": "15 relaxations at neighbouring places, 32 NEBs and 38 saddles", "hops": [{"hop": "the proton moves to another O", "saddles_on_the_way": 2, "H_moves_Å": [2.87], "film's_change": {"furthest_move": "O by 0.60 Å", "move_over_0.5_Å": "2 O", "bonds_broken": "1 In–O", "bonds_made": "1 Zn–O"}, "saddle": {"its_unstable_mode_moves_most": "H", "hydrogen": [{"nearest_O_Å": 1.173, "next_O_Å": 1.27, "between_those_O_Å": 2.42, "nearest_O's_metals": "Zn at 2.02 Å (4 O), In at 2.15 Å (6 O), In at 2.31 Å (6 O)", "Bader_charge_e": 0.6}], "atoms_within_3.5_Å_of_the_moving_H_xyz": "H 0.00 0.00 0.00; O -0.37 0.01 -1.11; O 0.23 -0.30 1.21; Zn -2.09 -0.29 -0.10; In 1.40 -1.81 0.39; Zn -0.79 1.01 2.39; O -2.36 1.07 1.23; Zn 0.76 2.87 -0.15; O 1.81 1.84 -1.63; In 0.34 0.99 -2.89; In -0.55 -1.89 -2.40; O 0.33 -3.03 -0.93; O 2.87 -1.09 -1.02; O -2.50 -1.70 1.37; In 3.22 0.90 -0.29; O -2.61 -1.71 -1.44; In -0.85 -1.88 2.79", "imaginary_wavenumber_cm⁻¹": 839}, "end": {"hydrogen_is": "a hydroxyl", "hydrogen": [{"nearest_O_Å": 0.967, "next_O_Å": 2.05, "between_those_O_Å": 2.67, "nearest_O's_metals": "Zn at 2.06 Å (5 O), In at 2.13 Å (6 O), In at 2.41 Å (6 O)", "Bader_charge_e": 0.56}]}, "end_over_the_start_eV": {"r²SCAN": 0.57, "HSE06": 0.54, "DD-PBE0": 0.54, "HISS": 0.49, "HSE06, relaxed": 0.53}, "barrier_eV": {"r²SCAN": 0.82, "HSE06": 0.79, "DD-PBE0": 0.8, "HISS": 0.81, "HSE06, relaxed": 0.77}, "barrier's_range_across_methods": {"eV": 0.04, "percent_of_their_mean": 5}, "zero-point_change_eV": -0.12, "other_saddles_that_slow_it": [{"over_r²SCAN's_highest_eV": {"r²SCAN": -0.28, "HSE06": -0.23, "DD-PBE0": -0.24, "HISS": -0.23}, "imaginary_wavenumber_cm⁻¹": 185, "zero-point_change_eV": -0.03, "prefactor_THz": {"100 °C": 15.0, "250 °C": 15.0, "400 °C": 15.0}}], "rates": {"100 °C": {"prefactor_THz": 1500.0, "log10_of_the_rate_per_second": {"r²SCAN": 4.1, "HSE06": 4.5, "DD-PBE0": 4.4, "HISS": 4.2, "HSE06, relaxed": 4.7}, "range_in_decades": 0.6, "H's_rate_over_D's": 4.3}, "250 °C": {"prefactor_THz": 490.0, "log10_of_the_rate_per_second": {"r²SCAN": 6.8, "HSE06": 7.0, "DD-PBE0": 6.9, "HISS": 6.8, "HSE06, relaxed": 7.2}, "range_in_decades": 0.4, "H's_rate_over_D's": 2.8}, "400 °C": {"prefactor_THz": 270.0, "log10_of_the_rate_per_second": {"r²SCAN": 8.3, "HSE06": 8.4, "DD-PBE0": 8.4, "HISS": 8.3, "HSE06, relaxed": 8.5}, "range_in_decades": 0.3, "H's_rate_over_D's": 2.2}}, "notes": ["Its rates, and H's over D's (in r²SCAN), count the other saddle given too, while the barrier and the prefactor beside them are those of r²SCAN's highest alone. A height over it is from single points at both saddles, as the search left them, with spin tested only at a narrow gap. Relaxed HSE06 takes HSE06's."]}, {"hop": "the proton moves to another O", "saddles_on_the_way": 4, "H_moves_Å": [3.44], "film's_change": {"furthest_move": "Zn by 0.99 Å", "move_over_0.5_Å": "1 Zn, 1 O and 1 In", "bonds_broken": "2 In–O and 1 Zn–O", "bonds_made": "2 In–O and 1 Zn–O"}, "saddle": {"its_unstable_mode_moves_most": "H", "hydrogen": [{"nearest_O_Å": 1.221, "next_O_Å": 1.24, "between_those_O_Å": 2.41, "nearest_O's_metals": "Zn at 1.99 Å (4 O), In at 2.06 Å (6 O), In at 2.19 Å (6 O)", "Bader_charge_e": 0.59}], "atoms_within_3.5_Å_of_the_moving_H_xyz": "H 0.00 0.00 0.00; O 1.09 0.47 0.27; O -1.07 -0.59 0.24; In 0.53 -0.89 1.88; Zn -0.63 1.50 -1.77; O -1.04 2.22 0.01; Zn 0.45 2.06 1.28; Zn -2.29 0.87 0.99; In 2.49 -0.53 -0.87; O -0.44 0.81 2.64; O 1.73 -2.17 0.70; In -1.70 -2.01 -1.13; O 1.15 1.06 -2.43; O -1.35 -0.36 -2.67; O 1.39 -1.87 -2.07", "imaginary_wavenumber_cm⁻¹": 1041}, "end": {"hydrogen_is": "a hydroxyl", "hydrogen": [{"nearest_O_Å": 0.976, "next_O_Å": 2.09, "between_those_O_Å": 2.84, "nearest_O's_metals": "In at 2.11 Å (5 O), Zn at 2.15 Å (6 O), In at 2.35 Å (6 O)", "Bader_charge_e": 0.57}]}, "end_over_the_start_eV": {"r²SCAN": 0.71, "HSE06": 0.67, "DD-PBE0": 0.67, "HISS": 0.63, "HSE06, relaxed": 0.65}, "barrier_eV": {"r²SCAN": 0.98, "HSE06": 0.96, "DD-PBE0": 0.97, "HISS": 1.01, "HSE06, relaxed": 0.95}, "barrier's_range_across_methods": {"eV": 0.06, "percent_of_their_mean": 6}, "zero-point_change_eV": -0.1, "rates": {"100 °C": {"prefactor_THz": 1700.0, "log10_of_the_rate_per_second": {"r²SCAN": 2.0, "HSE06": 2.2, "DD-PBE0": 2.1, "HISS": 1.6, "HSE06, relaxed": 2.4}, "range_in_decades": 0.8, "H's_rate_over_D's": 4.8}, "250 °C": {"prefactor_THz": 540.0, "log10_of_the_rate_per_second": {"r²SCAN": 5.3, "HSE06": 5.5, "DD-PBE0": 5.4, "HISS": 5.0, "HSE06, relaxed": 5.6}, "range_in_decades": 0.6, "H's_rate_over_D's": 3.0}, "400 °C": {"prefactor_THz": 300.0, "log10_of_the_rate_per_second": {"r²SCAN": 7.1, "HSE06": 7.3, "DD-PBE0": 7.2, "HISS": 6.9, "HSE06, relaxed": 7.4}, "range_in_decades": 0.5, "H's_rate_over_D's": 2.4}}}, {"hop": "the proton moves to another O", "saddles_on_the_way": 2, "at_the_highest": "H turns on its O", "H_moves_Å": [3.52], "film's_change": {"furthest_move": "O by 0.66 Å", "move_over_0.5_Å": "1 O", "bonds_made": "1 Zn–O"}, "saddle": {"its_unstable_mode_moves_most": "H", "hydrogen": [{"nearest_O_Å": 0.96, "next_O_Å": 2.45, "between_those_O_Å": 3.07, "nearest_O's_metals": "Zn at 1.95 Å (5 O), In at 2.12 Å (5 O)", "Bader_charge_e": 0.53}], "atoms_within_3.5_Å_of_the_moving_H_xyz": "H 0.00 0.00 0.00; O 0.66 -0.38 -0.59; Zn -1.05 1.76 0.35; Zn 1.27 -1.95 0.39; O 0.50 1.94 1.41; O -0.69 1.87 -1.50; In 0.13 0.04 -2.60; O -2.46 0.91 1.24; Zn 1.95 0.84 2.37; O -0.11 -3.13 -0.85; O 2.49 -0.93 1.91; O -2.97 -1.36 -0.67", "imaginary_wavenumber_cm⁻¹": 444}, "end": {"hydrogen_is": "a hydroxyl", "hydrogen": [{"nearest_O_Å": 0.969, "next_O_Å": 2.57, "between_those_O_Å": 2.91, "nearest_O's_metals": "Zn at 1.99 Å (5 O), Zn at 2.08 Å (4 O), In at 2.25 Å (5 O)", "Bader_charge_e": 0.57}]}, "end_over_the_start_eV": {"r²SCAN": 0.39, "HSE06": 0.39, "DD-PBE0": 0.39, "HISS": 0.4, "HSE06, relaxed": 0.39}, "barrier_eV": {"r²SCAN": 1.21, "HSE06": 1.24, "DD-PBE0": 1.24, "HISS": 1.25, "HSE06, relaxed": 1.24}, "barrier's_range_across_methods": {"eV": 0.03, "percent_of_their_mean": 3}, "zero-point_change_eV": -0.02, "rates": {"100 °C": {"prefactor_THz": 44.0, "log10_of_the_rate_per_second": {"r²SCAN": -2.8, "HSE06": -3.1, "DD-PBE0": -3.2, "HISS": -3.2, "HSE06, relaxed": -3.1}, "range_in_decades": 0.5, "H's_rate_over_D's": 1.4}, "250 °C": {"prefactor_THz": 46.0, "log10_of_the_rate_per_second": {"r²SCAN": 2.0, "HSE06": 1.7, "DD-PBE0": 1.7, "HISS": 1.6, "HSE06, relaxed": 1.7}, "range_in_decades": 0.3, "H's_rate_over_D's": 1.4}, "400 °C": {"prefactor_THz": 48.0, "log10_of_the_rate_per_second": {"r²SCAN": 4.6, "HSE06": 4.4, "DD-PBE0": 4.4, "HISS": 4.3, "HSE06, relaxed": 4.4}, "range_in_decades": 0.3, "H's_rate_over_D's": 1.3}}}]}, {"charge": "−1", "start": {"hydrogen_is": "H on metal", "hydrogen": [{"nearest_O_Å": 2.469, "its_metals": "Zn at 1.97 Å (5 O), In at 1.98 Å (5 O), Zn at 2.03 Å (4 O)", "Bader_charge_e": -0.49}]}, "search": "22 relaxations at neighbouring places, 11 NEBs and 16 saddles", "ionising": "It can give electrons to the conduction band, as it becomes a hydroxyl. In r²SCAN the lowest such way found has its top 0.71 eV over the start. That is only an upper bound, and has no rate, since the band lies well over its true edge at this k-point.", "hops": [{"hop": "H moves among the metals", "saddles_on_the_way": 1, "H_moves_Å": [3.71], "film's_change": {"furthest_move": "O by 1.16 Å", "move_over_0.5_Å": "1 O", "bonds_broken": "2 In–O", "bonds_made": "2 In–O"}, "saddle": {"its_unstable_mode_moves_most": "H", "hydrogen": [{"nearest_O_Å": 2.26, "its_metals": "In at 1.76 Å (5 O), In at 2.34 Å (6 O)", "Bader_charge_e": -0.38}], "atoms_within_3.5_Å_of_the_moving_H_xyz": "H 0.00 0.00 0.00; In -0.83 1.55 0.04; O 1.57 0.74 -1.45; O -1.76 0.00 1.53; In 2.27 -0.55 0.01; O 1.03 -2.02 1.02; In 0.07 -0.75 2.41; O 0.02 -1.97 -1.91; Zn 0.71 -0.37 -2.79; O 1.83 0.41 2.31; Zn -0.21 -2.97 -0.14; O 0.75 2.89 0.92; Zn -2.83 -1.27 0.56; O -2.79 1.65 -0.85; O -0.43 3.03 -1.46", "imaginary_wavenumber_cm⁻¹": 131}, "end": {"hydrogen_is": "H on metal", "hydrogen": [{"nearest_O_Å": 2.406, "its_metals": "In at 1.90 Å (5 O), In at 2.13 Å (5 O), In at 2.26 Å (6 O)", "Bader_charge_e": -0.48}]}, "end_over_the_start_eV": {"r²SCAN": 0.11, "HSE06": 0.1, "DD-PBE0": 0.1, "HISS": 0.13}, "barrier_eV": {"r²SCAN": 0.74, "HSE06": 0.69, "DD-PBE0": 0.69, "HISS": 0.61, "HSE06, relaxed": 0.67}, "barrier's_range_across_methods": {"eV": 0.13, "percent_of_their_mean": 19}, "zero-point_change_eV": 0.02, "rates": {"100 °C": {"prefactor_THz": 1.5, "log10_of_the_rate_per_second": {"HSE06": 2.9, "DD-PBE0": 2.9, "HISS": 3.9, "HSE06, relaxed": 3.1}, "range_in_decades": 1.1, "H's_rate_over_D's": 1.1}, "250 °C": {"prefactor_THz": 1.9, "log10_of_the_rate_per_second": {"HSE06": 5.6, "DD-PBE0": 5.6, "HISS": 6.4, "HSE06, relaxed": 5.8}, "range_in_decades": 0.8, "H's_rate_over_D's": 1.1}, "400 °C": {"prefactor_THz": 2.1, "log10_of_the_rate_per_second": {"HSE06": 7.2, "DD-PBE0": 7.2, "HISS": 7.8, "HSE06, relaxed": 7.3}, "range_in_decades": 0.6, "H's_rate_over_D's": 1.1}}, "notes": ["At the end, relaxing in HSE06 led to another structure, with a move of 0.9 Å, so that has no value."]}], "notes": ["At the start, in r²SCAN, the highest filled level lies over the conduction edge or within 0.3 eV of it, so in a larger cell the band may take its electrons."]}], "note_on_the_runs": "A run of rough relaxations has up to four, with the time of all and the steps of the longest.", "run_times": ["rough r²SCAN relaxations of a search, in our DFT code, 7 runs (169 atoms): 256 to 586 s each on 4 vCPUs (AMD EPYC).", "rough r²SCAN bands, with their saddles and descents, in our DFT code, 43 runs (169 atoms): 130 to 2,188 s each on 8 vCPUs (AMD EPYC, Intel Xeon).", "r²SCAN saddle search and single point, in our DFT code, 5 runs (169 atoms): 212 to 697 s each on 8 vCPUs (AMD EPYC).", "single points in HSE06, DD-PBE0, HISS, with the search for lower states, in our DFT code, 6 runs (169 atoms): 39 to 58 s each on one H200.", "HSE06 saddle search and single point, in our DFT code, 3 runs (169 atoms): 30 to 34 s each on one H200.", "r²SCAN relaxation and single point, in our DFT code, 4 runs (169 atoms): 170 to 237 s each on 8 vCPUs (AMD EPYC).", "HSE06 relaxation and single point, in our DFT code, 4 runs (169 atoms): 22 to 28 s each on one H200.", "the whole cell's rough r²SCAN force constants, by finite differences, in our DFT code, 3 runs (169 atoms): 182 to 202 s each on one H100.", "HSE06 saddle search and single point, in our DFT code (169 atoms): 30 s on one H100.", "single points in HSE06, DD-PBE0, HISS, with the search for lower states, in our DFT code, 2 runs (169 atoms): 48 to 56 s each on one H100.", "the whole cell's rough r²SCAN force constants, by finite differences, in our DFT code, 4 runs (169 atoms): 183 to 214 s each on one H200.", "rough r²SCAN relaxations of a search, in our DFT code, 3 runs (169 atoms): 105 to 278 s each on 8 vCPUs (AMD EPYC).", "single points in r²SCAN, HSE06, DD-PBE0, HISS, with the search for lower states, in our DFT code, 2 runs (169 atoms): 40 to 49 s each on one H100."]}